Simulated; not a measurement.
{"formula": "Ac2UO6", "space_group": "Immm", "property": "electric field gradients and quadrupole couplings", "method": {"name": "r²SCAN", "program": "dft", "known_error": "In our tests on 74 crystals, 83 quadrupole couplings of various elements lay typically 10% from the measured ones, and within 25% four times in five, though small ones can be far off."}, "notes": ["The gradients are for atoms at rest. Vzz is the tensor's principal value of largest size. A coupling is the size of eQVzz/h, for the isotope's tabulated quadrupole moment Q (Stone, IAEA, INDC(NDS)-0833, 2021). A site's number counts its element's sites in the structure's order. The gradients are calculated with harder PAW data than usual, which can change the gradients at elements other than U by about a tenth.", "Spin–orbit coupling is left out, which can move the gradients at and beside U. In our tests it moved some heavy elements' by next to nothing, and Bi's in Bi₂Se₃ by over half.", "The remaining notes are on the crystal's structure and ground state.", "Where empty 5f levels set the gap, that in r²SCAN can be far narrower than a hybrid functional's, and we haven't tested it against measurement.", "With spin–orbit coupling a gap in r²SCAN is usually too narrow, so it needn't be nearer the real one than the gap without."], "caution": "Some of these results are doubtful; see the notes after them.", "values": {"sites": {"Ac": {"Vzz_1e21_V_per_m2": -10.6, "asymmetry": 0.48}, "U": {"Vzz_1e21_V_per_m2": -21.1, "asymmetry": 0.75, "Vzz_axis": "along c"}, "O1": {"Vzz_1e21_V_per_m2": -3.49, "asymmetry": 0.99, "isotope": "17O", "quadrupole_coupling_size_MHz": 2.16, "highest_NQR_line_MHz": 0.573}, "O2": {"Vzz_1e21_V_per_m2": 2.72, "asymmetry": 0.21, "isotope": "17O", "quadrupole_coupling_size_MHz": 1.68, "highest_NQR_line_MHz": 0.5}}}, "structure": {"cell": {"a": 4.047, "b": 5.732, "c": 11.775}, "sites": [["Ac", "4i", 0, 0, 0.3375], ["U", "2a", 0, 0, 0], ["O", "4h", 0, 0.2849, 0.5], ["O", "8l", 0, 0.2277, 0.1445]], "relaxed_in": "r²SCAN", "starting_structure": "a calculated one from the Alexandria database"}, "ground_state": {"method": "r²SCAN", "program": "dft", "energy_above_hull_meV_per_atom": 0, "magnetic_order": "none"}, "notes_on_the_results": {"notes": ["Where the asymmetry is near 1, Vzz's sign and axis say little."]}, "run_times": {"this_property": ["r²SCAN single point with electric field gradients (9 atoms, 320 k-points, 800 eV cutoff): 41 s on 4 vCPUs (Intel Xeon)."]}}